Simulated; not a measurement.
{"formula": "CsBaPuBr6", "space_group": "P-31c", "property": "electric field gradients and quadrupole couplings", "method": {"name": "r²SCAN+U (U = 1 eV on Pu)", "program": "dft", "known_error": "In our tests on 74 crystals, none a known magnet or with a U, 83 quadrupole couplings lay typically 10% from the measured ones, but small ones can be far off, and in four salts with nearly degenerate d orbitals Fe's Mössbauer splittings were mostly 1.6 to 3 times too large."}, "notes": ["The gradients are for atoms at rest. Vzz is the tensor's principal value of largest size. A coupling is the size of eQVzz/h, for the isotope's tabulated quadrupole moment Q (Stone, IAEA, INDC(NDS)-0833, 2021).", "Spin–orbit coupling is left out, which can move the gradients at and beside Pu. In our tests it moved some heavy elements' by next to nothing, and Bi's in Bi₂Se₃ by over half.", "The remaining notes are on the crystal's structure and ground state.", "With spin–orbit coupling a gap in r²SCAN+U is usually too narrow, so it needn't be nearer the real one than the gap without.", "r²SCAN+U can choose the wrong magnetic order, or give one to a crystal that really has none."], "caution": "The crystal's structure or ground state is in some doubt; see the notes after the results.", "values": {"sites": {"Cs": {"Vzz_1e21_V_per_m2": 0.47, "asymmetry": 0.79, "isotope": "133Cs", "quadrupole_coupling_size_MHz": 0.039, "highest_NQR_line_MHz": 0.008}, "Ba": {"Vzz_1e21_V_per_m2": 4.12, "asymmetry": 0.16, "isotope": "137Ba", "quadrupole_coupling_size_MHz": 23.5, "highest_NQR_line_MHz": 11.8}, "Pu": {"Vzz_1e21_V_per_m2": null}, "Br": {"Vzz_1e21_V_per_m2": 7.9, "asymmetry": 0.67, "isotope": "79Br", "quadrupole_coupling_size_MHz": 59.0, "highest_NQR_line_MHz": 31.6}}}, "structure": {"cell": {"a": 8.125, "c": 14.764}, "sites": [["Cs", "2b", 0, 0, 0], ["Ba", "2c", "1/3", "2/3", 0.25], ["Pu", "2d", "2/3", "1/3", 0.25], ["Br", "12i", 0.0305, 0.3881, 0.6372]], "relaxed_in": "r²SCAN+U (U = 1 eV on Pu)", "starting_structure": "a calculated one from the Alexandria database"}, "ground_state": {"method": "r²SCAN+U", "program": "dft", "energy_above_hull_meV_per_atom": 50, "magnetic_order": "ferromagnetic", "kind_of_order_is_decided_in_this_method": false}, "notes_on_the_results": {"notes": ["In 10²¹ V/m², Vzz comes out as +5.79 (asymmetry 0.22) at Pu. That isn't given as a value, since the f shell may be partly filled, and this calculation can't be relied on for which of its orbitals are filled.", "By Löwdin's projections, Br's p orbital along the axis of Vzz holds 1.75 electrons, and the two across it 1.83 each on average. These counts move charge from anions to cations, so they compare only between sites with like neighbours, and to about 0.03 electron. In our tests an imbalance of under 0.2 electron followed the gradient poorly.", "The gradients are those of the magnetic state, whose order, uneven filling of the orbitals or slight distortion can give a site a gradient or an asymmetry that the structure's symmetry forbids. Where it makes a site's atoms differ, the largest is given. Vzz runs from ±5.54 to 7.90 at Br. An NQR line leaves out the hyperfine field of that order, which would split it.", "The remaining notes are on the crystal's structure and ground state.", "The ground state's moments on plutonium are the spins alone, without the orbital moments that spin–orbit coupling brings. The real moments on plutonium, and their order, may be quite different, or they may vanish.", "The magnetic order is undecided, since the lowest states are too close to rank with confidence. The spins lie 8.1 Å or more apart and hardly couple, so they would be paramagnetic at all but the lowest temperatures.", "An order of the f orbitals strains the crystal by up to 0.3% and shifts atoms by up to 0.03 Å, which is averaged out in the structure that is given.", "The electrons with a U may settle in several states, and this is the lowest that a search found in this cell."]}, "run_times": {"this_property": ["r²SCAN+U single point with electric field gradients (18 atoms, 48 k-points, spin-polarised): 1.7 min on 16 vCPUs (Intel Xeon).", "r²SCAN+U single point (18 atoms, 48 k-points, spin-polarised): 1.9 min on 16 vCPUs (Intel Xeon).", "Together these used 57 vCPU-minutes."]}}